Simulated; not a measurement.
{"property": "XPS core-level shifts at a defect", "host": "β-Ga₂O₃", "formula": "Ga2O3", "space_group": "C2/m", "defect": "S on a site of O", "symbol": "S_O(+4)", "charge": 4, "series": ["Core-level shifts of S in β-Ga₂O₃", "Core-level shifts of the host's atoms around a guest on a site of O in β-Ga₂O₃"], "method": "Every value is calculated by DFT, and not measured, in the plane-wave PAW program VASP 6.6.1. The cell has 170 sites, on a lattice from r²SCAN in our DFT code, with one mean-value k-point, a cutoff of 410 eV, a finer grid for the density than usual and the PAW files Ga_d_GW, O and S_GW. The start is the lowest state of this charge in an earlier search of many sites, shapes and spins, in r²SCAN and HSE06. Its relaxation is in the meta-GGA r²SCAN, as a closed shell. That state's bonds, charges and core levels are used to choose at most three atoms, within 5.5 Å of the defect. On that structure, r²SCAN, the screened hybrid HSE06 and the GGA PBEsol give each one's binding energy as the difference of two total energies (ΔSCF), without and with a whole core hole. Its electron leaves the cell, the valence electrons relax, and the atoms and the other core electrons are held. The hole has no spin, and there is no spin–orbit coupling. Such an energy holds a constant of the PAW file, so only its shift is given, from a reference in the same supercell. Our own code aligns each cell with the perfect one by its far atoms' core levels, and takes out the potential of a charged defect's images, as Kumagai and Oba's point charges (Phys. Rev. B 89, 195205) in the crystal's calculated static permittivity. Bader charges are from critic2, with the smooth valence density summed in the whole density's basins, so they can differ from all-electron ones. The warm-ups start from neutral atoms' density, which in a charged cell draws a harmless warning from VASP's mixer (BRMIX).", "definitions": "A positive shift is to a higher binding energy. It's that between two peaks of one sample, with one Fermi level, in the limit of few defects. A defect that moves the Fermi level also moves all the peaks together, which isn't counted. A charged defect's own potential is counted, with no screening by free carriers or by a nearby defect of the other sign. The initial-state part is from the Kohn–Sham core level in the ground state, and the screening part is the rest, which is negative where the electrons screen the hole better than at the reference. The final state is the one that an SCF with a closed shell reached, and there are no satellites, widths or intensities. Few atoms lie beside a dilute defect, so a shift doesn't show that its peak could be seen. A small v is a vacancy.", "lab_check": "This method missed its lab check, whose mark was a mean miss of 25%. On 36 shifts of a host's atom with one or two known bonds changed, r²SCAN's mean miss was 0.63 eV, or 56% of the measured shifts' mean size (59% in HSE06 and 52% in PBEsol). Of the 34 that were measured at 0.3 eV or more, it gave 33 the right sign and 1 almost no shift, but it gave the smaller shift of Si–H in silicon the wrong sign. All are lines of O, C, Si, Ge or As, so no metal's line was checked, and none was measured at a lone defect in a bulk crystal. They are of the same bond at a surface, at an interface or in a film, where its strain, screening and charge differ. Our shift was too large in 13 of the 14 where our defect was charged (mostly O–H), and too small in 15 of the 22 where it was neutral. On 6 shifts between two forms of a guest, mostly in heavily doped or implanted samples, r²SCAN's mean miss was 2.55 eV (89%), with every sign right. Most of that miss is from two shifts in SiO₂ between forms of opposite charge, which it made about 2.5 times too large.", "known_error": "In our tests in r²SCAN, a cell about twice as large moved 35 shifts at 16 charged defects by a mean 0.02 eV (1.5% of their mean size) and at most 0.08, and 12 shifts at 6 neutral ones by a mean 0.04 eV (6%) and at most 0.15, at a deep defect in silicon. A cutoff of 600 eV with harder PAW files for the light elements moved 20 shifts by a mean 0.01 eV (0.7%). Like atoms' core levels in the perfect cells differ by up to 0.04 eV, and mostly by under 0.01, so a shift of under 0.1 eV means little. Searching 61 defects again, with three times the random moves, found a lower state at 7 of their 183 stable charges (4%).", "notes": ["In the search for starts, the same atoms had a lower state as another defect, so this one is metastable.", "In our tests on a few gas molecules, the frozen core of this PAW file for S made S 2p shifts about 6% larger than all-electron ΔSCF's in PySCF."], "lines": [{"line": "S 2p", "atom": "S1", "which": "the defect's own S", "neighbours_in_r²SCAN": "2 O at 1.58 to 1.59 Å and 2 Ga at 2.39 to 2.40 Å", "Bader_charge_in_r²SCAN_e": 1.22, "against": "the line of S_O(0) in the same crystal", "shift_eV": {"r²SCAN": 6.17, "HSE06": 6.34, "PBEsol": 5.77}, "agreement_between_methods": "The three methods agree on the sign. They span 0.57 eV, or 9% of their mean size.", "parts_in_r²SCAN_eV": {"initial_state": 5.89, "screening": 0.28}, "alignment_and_images_included_in_r²SCAN_eV": 1.15, "reference_sites_in_r²SCAN": [{"neighbours": "3 Ga at 2.18 to 2.28 Å", "Bader_charge_e": -0.97}]}, {"line": "O 1s", "atom": "O2", "which": "the O whose bonds the defect changes most, or one of several such, which is on or near a site of its own, 1.6 Å from the nearest part of the defect", "neighbours_in_r²SCAN": "1 S at 1.58 Å and 1 Ga at 1.98 Å", "Bader_charge_in_r²SCAN_e": -1.28, "against": "the line of O on the same kind of site in the perfect crystal", "shift_eV": {"r²SCAN": 3.6, "HSE06": 3.66, "PBEsol": 3.39}, "shift_from_the_mean_line_of_all_its_sites_eV": {"r²SCAN": 3.38, "HSE06": 3.43, "PBEsol": 3.17}, "agreement_between_methods": "The three methods agree on the sign. They span 0.27 eV, or 8% of their mean size.", "parts_in_r²SCAN_eV": {"initial_state": 3.64, "screening": -0.04}, "alignment_and_images_included_in_r²SCAN_eV": 1.21, "reference_sites_in_r²SCAN": [{"share": 0.33, "neighbours": "4 Ga at 1.87 to 2.08 Å", "Bader_charge_e": -1.31, "shift_from_the_mean_eV": 0.1}, {"share": 0.33, "neighbours": "3 Ga at 1.84 to 1.94 Å", "Bader_charge_e": -1.3, "shift_from_the_mean_eV": 0.12}, {"is_this_atom's": true, "share": 0.33, "neighbours": "3 Ga at 1.84 to 1.94 Å", "Bader_charge_e": -1.3, "shift_from_the_mean_eV": -0.22}]}, {"line": "Ga 2p", "atom": "Ga5", "which": "the Ga whose bonds the defect changes most, or one of several such, which is on or near a site of its own, 2.3 Å from the nearest part of the defect", "neighbours_in_r²SCAN": "4 O at 1.86 to 2.06 Å and 1 S at 2.39 Å", "Bader_charge_in_r²SCAN_e": 1.89, "against": "the line of Ga on the same kind of site in the perfect crystal", "shift_eV": {"r²SCAN": 2.06, "HSE06": 2.12, "PBEsol": 1.98}, "shift_from_the_mean_line_of_all_its_sites_eV": {"r²SCAN": 2.01, "HSE06": 2.08, "PBEsol": 1.91}, "agreement_between_methods": "The three methods agree on the sign. They span 0.14 eV, or 7% of their mean size.", "parts_in_r²SCAN_eV": {"initial_state": 2.31, "screening": -0.25}, "alignment_and_images_included_in_r²SCAN_eV": 1.2, "reference_sites_in_r²SCAN": [{"share": 0.5, "neighbours": "4 O at 1.84 to 1.87 Å", "Bader_charge_e": 1.91, "shift_from_the_mean_eV": 0.04}, {"is_this_atom's": true, "share": 0.5, "neighbours": "6 O at 1.94 to 2.08 Å", "Bader_charge_e": 2.0, "shift_from_the_mean_eV": -0.04}]}], "structure_in_r²SCAN": {"shape": "One S lies between the sites, with 2 O at 1.58 to 1.59 Å and 2 Ga at 2.39 to 2.40 Å. A 3-fold site of O is empty, 1.37 Å from the S. Of the host's other atoms, these have drawn apart: Ga–O from 1.94 to 2.70 Å and Ga–O from 1.94 to 2.77 Å. The empty site of O is of kind 3 of 3, which has 3 Ga at 1.84 to 1.94 Å in the perfect crystal.", "largest_force_eV_per_Å": 0.04, "nearest_and_most_shifted_atoms": {"columns": "atom, x, y and z (Å from the defect's middle), Bader charge (e), and initial-state shift (eV; Ga 2p, O 1s and S 2p) from its own site in the perfect crystal, or for one of the defect's own atoms from its reference", "rows": ["S1 -0.247 -0.595 0.232 +1.22 +5.89", "O2 -1.798 -0.641 0.524 -1.28 +3.64", "O3 0.164 -2.133 0.208 -1.25 +3.23", "Ga4 0.641 2.309 -1.618 +1.95 +1.66", "Ga5 0.779 -0.900 -1.909 +1.89 +2.31", "Ga6 0.859 0.534 2.039 +1.82 +1.99", "O7 -1.211 1.952 -1.992 -1.29 +1.26", "O8 -1.255 -0.968 -2.259 -1.30 +1.49", "O9 0.809 0.677 -2.888 -1.29 +1.87", "O10 2.404 -0.897 -0.968 -1.28 +1.73", "O11 2.422 2.082 -1.050 -1.28 +1.45", "O12 1.846 -0.980 2.039 -1.26 +1.42", "Ga13 0.864 -2.516 1.963 +1.92 +1.62", "O14 1.699 2.079 1.734 -1.26 +1.50", "Ga15 -2.763 -0.903 -1.189 +1.91 +1.72", "O16 0.227 3.631 -0.289 -1.28 +1.18", "O17 0.818 -2.517 -2.822 -1.29 +1.80"]}, "references": {"S_O(0)": "One S lies 0.43 Å from a 3-fold site of O, with 3 Ga at 2.18 to 2.28 Å. The site of O that holds S is of kind 3 of 3, which has 3 Ga at 1.84 to 1.94 Å in the perfect crystal."}, "primitive_cell_Å": ["0.0000 3.0398 0.0000", "-1.3888 0.0000 5.6410", "6.1283 -1.5199 0.0022"], "supercell_matrix": [[-2, -2, -1], [-4, 1, 0], [1, -1, -2]], "nearest_image_Å": 12.6}, "run_times": ["r²SCAN relaxation in VASP, with core levels and a triplet's single point, 2 runs (170 atoms): 1,319 to 3,417 s each on 16 vCPUs (AMD EPYC).", "r²SCAN relaxation of the perfect cell in VASP, with core levels (170 atoms): 1,010 s on 16 vCPUs (AMD EPYC).", "r²SCAN single point in VASP, and its Bader charges in critic2, 3 runs (170 atoms): 604 to 819 s each on 16 vCPUs (AMD EPYC).", "r²SCAN single points without a core hole and with each, in VASP, from a semilocal warm-up, 4 runs (170 atoms): 945 to 2,180 s each on 16 vCPUs (AMD EPYC, Intel Xeon).", "HSE06 single point without a core hole, in VASP, from a semilocal warm-up, 3 runs (170 atoms): 2,408 to 3,185 s each on 16 vCPUs (AMD EPYC, Intel Xeon).", "HSE06 single point with a core hole, in VASP, from a semilocal warm-up, 9 runs (170 atoms): 2,048 to 3,638 s each on 16 vCPUs (AMD EPYC, Intel Xeon).", "PBEsol single points without a core hole and with each, in VASP, from a semilocal warm-up, 4 runs (170 atoms): 679 to 984 s each on 16 vCPUs (AMD EPYC, Intel Xeon).", "PBEsol single point without a core hole, in VASP, from a semilocal warm-up (170 atoms): 371 s on 16 vCPUs (AMD EPYC)."]}